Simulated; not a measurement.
{"formula": "Cu2ZnGeSe4", "space_group": "I-42m", "property": "point defect", "of": {"defect": "Zn vacancy"}, "method": {"name": "r²SCAN supercell at one k-point, searched from several starting structures in PBEsol, corrected for its size, and set against HSE06's band edges, with the energies of the states that are stable or nearly so from a larger supercell of 128 atoms", "program": "VASP 6.6.1, with our DFT code for the band edges and the permittivity, and pydefect 0.10.1 for the correction", "known_error": "This sort of defect wasn't checked systematically, but donors' levels deeper than 0.1 eV were 0.4 eV from measured ones on average, and anion vacancies' 0.6 eV; formation energies were 0.5 eV off for Schottky and Frenkel pairs, nearly all in halides, and a like calculation of neutral oxygen vacancies was 0.8 eV off; those tests had no larger supercell and no host whose gap r²SCAN closes."}, "notes": ["Charges from +2 to −2 were calculated, in a supercell of 48 atoms whose images lie 10.4 Å apart. There, at one mean-value k-point, away from Γ, VASP relaxed 18 defect structures with PBEsol, and then, with r²SCAN, the best at each charge that the defect held. A relaxation stops, often at its first step in the second functional, once it is predicted to gain under 4 meV more in the first or 8 meV in the second, and that gain is counted. One that runs out of steps may have up to 50 meV left. The size correction (after Kumagai and Oba) uses a static permittivity of 12.8 to 13.3 by axis, from our DFT code's perturbation theory with r²SCAN. That functional gives this crystal a direct gap of only 0.09 eV, so the permittivity is a rough one, from a coarse k-mesh that avoids the points of high symmetry.", "At a charge of 0 or above, the vacancy's holes can bond the anions around it in many ways. So further starting structures brought those anions together, or moved one towards the empty site. The most promising new structures, if any, were also relaxed in r²SCAN, and count where it finds them clearly lower. A still lower one isn't ruled out.", "The remaining notes are on the crystal's structure and ground state.", "Another structure of this formula, one from our own calculations in space group I-4, lies 5 meV per atom below the crystal.", "r²SCAN puts Cu's and Ag's filled d levels too high, so such a compound's gap is typically 0.6 to 1.1 eV too narrow, and can close."], "caution": "Some of these results are doubtful; see the notes after them.", "values": {"host_band_gap_eV": 0.8, "stable_charges": [0, -1, -2], "further_charges_may_be_stable": true, "transition_levels": [{"charges": "0/-1", "above_valence_band_eV": 0.02, "below_conduction_band_eV": 0.78, "kind": "probably a shallow acceptor"}, {"charges": "-1/-2", "above_valence_band_eV": 0.22, "below_conduction_band_eV": 0.59}], "formation_energy_with_fermi_level_at_valence_band_top_eV": {"0": 1.44, "-1": 1.46, "-2": 1.68}, "formation_energy_with_fermi_level_in_mid_gap_eV": 0.88, "growth_for_these_energies": {"favours_the_defect": "most", "chemical_potentials_from_elements_at_0_K_eV": {"Zn": -1.23}, "in_equilibrium_with": ["the phases into which the crystal would decompose, in its place", "elemental Ge", "solid GeSe₂ from the Materials Project", "solid ZnSe from the Materials Project"]}, "unpaired_electrons": {"0": 0, "-1": 1, "-2": 0}}, "structure": {"cell": {"a": 5.58, "c": 11.187}, "sites": [["Cu", "4d", 0, 0.5, 0.25], ["Zn", "2a", 0, 0, 0], ["Ge", "2b", 0, 0, 0.5], ["Se", "8i", 0.2451, 0.2451, 0.3709]], "relaxed_in": "r²SCAN", "starting_structure": "a calculated one from the Materials Project"}, "ground_state": {"method": "r²SCAN", "program": "our DFT code", "energy_above_hull_meV_per_atom": 8, "magnetic_order": "none"}, "notes_on_the_results": {"notes": ["Aligned by the mean electrostatic potential, HSE06's valence-band top lies 0.54 eV below r²SCAN's, and its conduction-band bottom 0.16 eV above r²SCAN's, whose gap is 0.10 eV with the supercell's settings. Unless it is said below, a deep level stays put while those edges move, so its depth changes by that edge's shift.", "With r²SCAN, VASP also relaxed the states that are stable or nearly so in a larger supercell, of 128 atoms whose images lie 15.8 Å apart, and corrected them likewise. That changed their energies by −0.35 eV at 0, −0.14 eV at −1 and −0.05 eV at −2. The results include those changes, while the structures, the relaxation that follows a capture and any other state's energy are the first cell's. Counting from the valence-band top, the first cell alone gave (0/−1) not settled; (−1/−2) at 0.13 eV.", "At a charge of 0 and −1 the hole has a wide orbital made of the band's own states, so that hole's energy is counted from the valence-band top, and moves with it from r²SCAN to HSE06.", "At a charge of −2, its 4 nearest Se (at first 2.48 Å away) move about 0.1 Å inwards. At a charge of −1, with one unpaired electron, its 4 nearest Se (at first 2.48 Å away) move about 0.1 Å inwards. At a charge of 0, its 4 nearest Se (at first 2.48 Å away) move about 0.15 Å inwards.", "These energies put the crystal 8 meV per atom above its competing phases of other formulas, which is within the functional's error, so it is taken as level with them, which narrows the chemical potentials' range or fixes them.", "The following capture's numbers are only for information, and aren't settled, since a carrier has a wide orbital, which so small a cell confines. At a charge of −1 the defect can capture an electron from the conduction-band bottom, which frees 0.59 eV. The atoms then move, by 0.8 amu^½ Å in mass-weighted distance, and give 0.06 eV to phonons, so the emission peaks at 0.53 eV. Of that relaxation, 0.04 eV is the correction for the cell's size, mostly for the ions' polarisation beyond it. The motion and its forces are only those within the cell. They relax too little within the cell for the phonons' energy to be told from noise, but by a classical estimate the band is 0.13 eV wide at half its height at 300 K. As it came, that energy is 22 meV, for a Huang–Rhys factor of 2.6, which is only for information. The two states' parabolas cross 1.2 eV up, which is the classical barrier to capture without light. Any error in HSE06's gap passes into these energies.", "With the Fermi level at the conduction-band bottom, Cu on Zn's site and a distant vacancy of Cu together cost 0.5 eV less, so there this vacancy may turn into such a pair.", "The level (0/−1) is probably shallow, since nearly all of its depth is the correction for the cell's size. The charge −1 is stable by only 0.10 eV, which is within this method's error, so it may not be stable at all."]}, "run_times": {"this_property": ["Our DFT code, r²SCAN single point (8 atoms, 75 k-points): 7 s on 4 vCPUs (AMD EPYC).", "Our DFT code, HSE06 single point with band energies, 2 runs (8 atoms, 5×5×5 k-mesh): 74 s (bands at 2 k-points) and 80 s (bands at 3 k-points) on 16 vCPUs (AMD EPYC).", "Our DFT code, HSE06 single point (8 atoms, 5×5×5 k-mesh): 39 s on 16 vCPUs (AMD EPYC).", "Our DFT code, r²SCAN single point with band energies (8 atoms, 147 k-points, bands at 4 k-points): 9 s on 4 vCPUs (AMD EPYC).", "Our DFT code, r²SCAN DFPT permittivity and Born charges with their ground state (8 atoms, 75 k-points): 11 min on 4 vCPUs (AMD EPYC).", "Our DFT code, r²SCAN DFPT Γ-point phonons with their ground state (8 atoms, 75 k-points): 12 min on 16 vCPUs (AMD EPYC).", "pydefect, finite-size charge corrections, 18 runs: 2 to 3 s each on 4 vCPUs (AMD EPYC), summing to 45 s.", "Its runs, timed or not, include those on the perfect crystal, and any on an element, but not those behind its hull of competing phases."]}}